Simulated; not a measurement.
{"formula": "Zn2SnTe4", "space_group": "P-42m", "property": "lattice thermal conductivity", "of": {"temperature_K": 600}, "method": {"name": "the phonons' Boltzmann equation with three-phonon, four-phonon and isotope scattering but none by electrons, and wave-like tunnelling between branches, on forces from r²SCAN+rVV10", "program": "The DFT code, phono3py 4.13 and FourPhonon 1.3, with our own scripts for the force constants", "known_error": "In our test of r²SCAN near 300 K on 44 crystals that are bonded in three dimensions, it lay typically 13% above single crystals' measured values and 50% above polycrystals', and one in ten was off by a factor of 2. None of those was a metal or a magnet, or held hydrogen."}, "notes": ["The crystal is taken as perfectly ordered, and any mixing of its elements on one kind of site, as in a solid solution, would usually lower the conductivity, and greatly if their masses differ widely.", "The conductivity is a mean over directions, for the perfect lattice as it is at 0 K, whether or not that survives to this temperature.", "The force constants were fitted to the forces in 148 randomly displaced supercells, without the long-range forces of Born charges, which need a gap.", "The strongest bonds set the cubic forces' share, which says little of a loosely held atom.", "The carriers' medians are weighted by the heat that each mode carries, and that of the free path needn't be the product of the other two. These medians follow whichever modes still carry the heat, so more scattering can raise them.", "Branches are counted from the lowest at each wavevector.", "The phonons' mesh has 1,331 wavevectors, and a listed mode's share of the heat is that of all its equivalent wavevectors together. The modes nearest Γ also stand for the longer waves that the mesh misses, so their shares, and those of the lowest frequencies, depend on the mesh. The four-phonon rates are sampled at random, so the lifetime and share of a mode that is scattered mostly that way can be far off.", "Tunnelling between branches is in the conductivity, and is left out of the shares of the heat and of the medians.", "The heat capacity and the diffusivity too are the vibrations' alone.", "The supercells' electrons are smeared by 0.2 eV, which weakens any anomaly that comes from the Fermi surface.", "Wavevectors q are in the reciprocal axes of the conventional cell.", "The values leave out spin–orbit coupling."], "caution": "The crystal's structure or ground state is in some doubt; see the notes after the results.", "values": {"conductivity_W_per_m_K": 2.2, "conductivity_by_axis_W_per_m_K": {"a": 2.1, "b": 2.1, "c": 2.5}, "isotopically_pure_conductivity_W_per_m_K": 2.3, "conductivity_in_100_nm_grains_W_per_m_K": 1.6, "conductivity_by_axis_within_one_100_nm_grain_W_per_m_K": {"a": 1.5, "b": 1.5, "c": 1.8}, "frequency_below_which_heat_is_carried_in_100_nm_grains_cm-1": {"50%": 38, "90%": 70}, "percent_of_heat_by_the_lowest_three_branches_in_100_nm_grains": 71, "lattice_thermal_diffusivity_mm2_per_s": 1.7, "isochoric_heat_capacity_MJ_per_m3_K": 1.31, "heat_carriers": {"median_free_path_nm": 31, "median_speed_km_per_s": 1.6, "median_lifetime_ps": 17, "percent_of_heat_capacity_that_carries_half_the_heat": 1.8}, "frequency_below_which_heat_is_carried_cm-1": {"50%": 34, "90%": 64}, "percent_of_heat_by_frequency_cm-1": {"0 to 10": 2, "10 to 20": 20, "20 to 30": 18, "30 to 40": 26, "40 to 50": 14, "50 to 60": 8, "60 to 70": 5, "70 to 80": 2, "80 to 90": 2, "over 90": 4}, "percent_of_heat_by_branch": {"1": 28, "2": 26, "3": 25, "4": 3, "5": 3, "6": 3, "7 to 21": 12}, "modes_that_carry_the_most_heat": [{"branch": 3, "at": "q = (1/11, 0, 0)", "equivalent_wavevectors": 4, "frequency_cm-1": 15, "speed_km_per_s": 3.0, "lifetime_ps": 74, "percent_of_heat": 3.2}, {"branch": 3, "at": "q = (1/11, 0, 1/11)", "equivalent_wavevectors": 8, "frequency_cm-1": 24, "speed_km_per_s": 3.2, "lifetime_ps": 29, "percent_of_heat": 2.5}, {"branch": 3, "at": "q = (0, 0, 1/11)", "equivalent_wavevectors": 2, "frequency_cm-1": 16, "speed_km_per_s": 3.0, "lifetime_ps": 90, "percent_of_heat": 2.0}, {"branch": 3, "at": "q = (1/11, 1/11, 1/11)", "equivalent_wavevectors": 8, "frequency_cm-1": 31, "speed_km_per_s": 3.3, "lifetime_ps": 25, "percent_of_heat": 2.0}, {"branch": 1, "at": "q = (1/11, 0, 0)", "equivalent_wavevectors": 4, "frequency_cm-1": 10, "speed_km_per_s": 2.0, "lifetime_ps": 100, "percent_of_heat": 2.0}, {"branch": 2, "at": "q = (1/11, 0, 0)", "equivalent_wavevectors": 4, "frequency_cm-1": 11, "speed_km_per_s": 2.2, "lifetime_ps": 84, "percent_of_heat": 1.9}, {"branch": 1, "at": "q = (1/11, 0, 1/11)", "equivalent_wavevectors": 8, "frequency_cm-1": 10, "speed_km_per_s": 1.4, "lifetime_ps": 110, "percent_of_heat": 1.7}, {"branch": 3, "at": "q = (2/11, 1/11, 1/11)", "equivalent_wavevectors": 16, "frequency_cm-1": 40, "speed_km_per_s": 2.8, "lifetime_ps": 15, "percent_of_heat": 1.6}], "heat_capacity_weighted_anharmonic_linewidth_percent_of_frequency": 2.7, "that_linewidth_without_four_phonon_scattering_percent": 1.4, "cubic_forces_at_classical_thermal_displacements_percent_of_harmonic": 28, "four_phonon_percent_of_heat_carrying_phonons_scattering": 19, "tunnelling_percent_of_conductivity": 4}, "structure": {"cell": {"a": 6.055, "c": 6.008}, "sites": [["Zn", "2e", 0.5, 0, 0], ["Sn", "1b", 0.5, 0.5, 0.5], ["Te", "4n", 0.2241, 0.2241, 0.257]], "relaxed_in": "r²SCAN+rVV10", "starting_structure": "a calculated one from the Alexandria database"}, "ground_state": {"method": "r²SCAN+rVV10", "program": "dft", "energy_above_hull_meV_per_atom": 30, "magnetic_order": "none"}, "notes_on_the_results": {"notes": ["In r²SCAN+rVV10 the crystal has no gap, or one of under 0.1 eV. Heat that electrons carry, which is most of a good metal's, is left out, and so is their scattering of phonons. In our test, InAs, InSb and black phosphorus, whose calculated gaps are under 0.1 eV, came within 13% of their measured conductivities. Cu, TiC and θ-TaN came within 15% of the lattice's part in published calculations that have that scattering, but W was 4 times as high. Al was about 2 to 3.5 times as high as published even without it. TiN, HfN, TaC and NbC, which were checked for their high values, were 4 to 9 times as high as published lattice parts.", "The conductivity would be 25% higher without four-phonon scattering, and 2% lower in the relaxation-time approximation.", "Our own correction for the longest sound waves, which phono3py's mesh samples poorly, gives 9% of the conductivity.", "The grains' walls are taken to scatter every phonon. The conductivity in grains includes 0.08 W/(m K) of tunnelling, which was calculated again with the walls' scattering added to the modes' widths. The values by axis within one grain include tunnelling.", "Tunnelling isn't calculated again for the mean values without four-phonon scattering and with one isotope of each element, but is held at 0.08 W/(m K).", "By the fitted force constants, the lowest optical mode at Γ is 48 cm⁻¹, with 60% of its kinetic energy on Te, 21% on Sn and 19% on Zn; and the lowest mode of the waves that double the cell, at A, is 28 cm⁻¹, with 62% of its kinetic energy on Te, 22% on Sn and 16% on Zn. Under 40 cm⁻¹ the fit can be off by tens of cm⁻¹, and can hide a weak instability. A mode can be low because its atoms are heavy, so these shares needn't show which atom is held most loosely.", "A separate calculation of its harmonic spectrum, by frozen waves, found no imaginary mode at its own wavevectors.", "The remaining notes are on the crystal's structure and ground state.", "The ground state's bands, in r²SCAN+rVV10, touch or overlap only slightly, and that functional can close a real gap."]}, "run_times": {"this_property": ["Drawing of randomly displaced supercells: 1 s on 4 vCPUs (AMD EPYC).", "r²SCAN+rVV10 single point, 152 runs: from 9 s (21 atoms, 24 k-points) to 63 s (35 atoms, 48 k-points) on 16 vCPUs (AMD EPYC), summing to 51 min.", "phono3py and FourPhonon, phonon Boltzmann transport with three-phonon scattering and randomly sampled four-phonon processes, after a fit of force constants to given forces (7 atoms, 1,331 three-phonon q-points): 2.9 min on 16 vCPUs (AMD EPYC).", "Together these used 14 vCPU-hours."]}}